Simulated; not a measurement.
{"formula": "LiPbPaS4", "space_group": "Imma", "property": "band gap", "method": {"name": "HSE06, without phonons or spin–orbit coupling, but for the values that name the coupling", "program": "dft", "known_error": "In our three tests on gaps that end in an empty f level, HSE06 without spin–orbit coupling lay 0 to 1.1 eV above the measured optical gap."}, "notes": ["HSE06's band edges were sought on its k-mesh, at points where the ground state's bands lie at or near their edges, and where its own levels pointed to a narrower gap. So a place that symmetry doesn't fix is usually taken from those bands, and is only rough.", "The change that spin–orbit coupling makes to the gap is from HSE06 made self-consistent with it.", "Coordinates of k are in the reciprocal axes of the conventional cell.", "The remaining notes are on the crystal's structure and ground state.", "Few compounds of Pa have been made, so a missing competing phase is likelier than usual."], "values": {"band_gap_eV": 2.11, "gap_type": "indirect", "valence_top_at": "near k = (0.35, 0, 0.68)", "conduction_bottom_at": "Γ", "least_direct_gap_eV": 2.17, "least_direct_gap_at": "zone-boundary point k = (0, 0, 1)", "band_gap_with_spin_orbit_eV": 1.95, "gap_type_with_spin_orbit": "indirect, but nearly direct", "least_direct_gap_with_spin_orbit_eV": 1.98}, "structure": {"cell": {"a": 7.831, "b": 8.128, "c": 11.684}, "sites": [["Li", "4e", 0, 0.25, 0.6433], ["Pb", "4c", 0.25, 0.25, 0.25], ["Pa", "4a", 0, 0, 0], ["S", "8h", 0, 0.011, 0.7799], ["S", "8i", 0.2281, 0.25, 0.9999]], "relaxed_in": "r²SCAN+rVV10", "starting_structure": "a calculated one from the Alexandria database"}, "ground_state": {"method": "r²SCAN+rVV10", "program": "dft", "energy_above_hull_meV_per_atom": 50, "band_gap_eV": 1.34, "band_gap_with_spin_orbit_eV": 1.14, "magnetic_order": "none"}, "run_times": {"this_property": ["HSE06 single point with band energies, 2 runs (14 atoms): 31 s (16 k-points, bands at 1 k-point) and 1.9 min (48 k-points, bands at 5 k-points) on 16 vCPUs (AMD EPYC).", "HSE06+SOC single point with band energies (14 atoms, 16 k-points, bands at 1 k-point): 7.7 min on 16 vCPUs (Intel Xeon).", "Together these used 2.7 vCPU-hours."]}}